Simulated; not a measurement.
{"formula": "Sr3AuIn", "space_group": "C2/m", "property": "electric field gradients and quadrupole couplings", "method": {"name": "r²SCAN", "program": "dft", "known_error": "In our tests on 74 crystals, 83 quadrupole couplings of various elements lay typically 10% from the measured ones, and within 25% four times in five, though small ones can be far off."}, "notes": ["The gradients are for atoms at rest. Vzz is the tensor's principal value of largest size. A coupling is the size of eQVzz/h, for the isotope's tabulated quadrupole moment Q (Stone, IAEA, INDC(NDS)-0833, 2021). A site's number counts its element's sites in the structure's order. The gradients are calculated with harder PAW data than usual, which can change the gradients at elements other than Au by about a tenth.", "Spin–orbit coupling is left out, which can move the gradients at and beside Au and In. In our tests it moved some heavy elements' by next to nothing, and Bi's in Bi₂Se₃ by over half."], "caution": "Some of these results are doubtful; see the notes after them.", "structure": {"cell": {"a": 16.507, "b": 5.133, "c": 10.61, "beta": 125.04}, "sites": [["Sr", "4i", 0.0917, 0, 0.4352], ["Sr", "4i", 0.3415, 0, 0.1823], ["Sr", "4i", 0.3667, 0, 0.7932], ["Au", "4i", 0.2754, 0, 0.4157], ["In", "4i", 0.0724, 0, 0.9545]], "relaxed_in": "r²SCAN", "starting_structure": "a calculated one from the Alexandria database"}, "values": {"sites": {"Sr1": {"Vzz_1e21_V_per_m2": 2.47, "asymmetry": 0.28, "isotope": "87Sr", "quadrupole_coupling_size_MHz": 18.2, "highest_NQR_line_MHz": 3.01}, "Sr2": {"Vzz_1e21_V_per_m2": -5.95, "asymmetry": 0.19, "isotope": "87Sr", "quadrupole_coupling_size_MHz": 43.9, "highest_NQR_line_MHz": 7.3}, "Sr3": {"Vzz_1e21_V_per_m2": 3.52, "asymmetry": 0.61, "isotope": "87Sr", "quadrupole_coupling_size_MHz": 26.0, "highest_NQR_line_MHz": 4.2}, "In": {"Vzz_1e21_V_per_m2": 8.02, "asymmetry": 0.23, "isotope": "115In", "quadrupole_coupling_size_MHz": 150, "highest_NQR_line_MHz": 24.8}}}, "ground_state": {"method": "r²SCAN", "program": "dft", "energy_above_hull_meV_per_atom": 73, "magnetic_order": "none"}, "notes_on_the_results": {"notes": ["By Löwdin's projections, Au's d orbitals hold 9.69 electrons, and dxy + dx²−y² − (dxz + dyz)/2 − dz² is 0.00, with z along the axis of Vzz. These counts move charge from anions to cations, so they compare only between sites with like neighbours, and to about 0.03 electron. A positive imbalance makes Vzz more positive, but uneven p orbitals, which aren't counted, often outweigh it.", "At Sr1, Sr2, Sr3 and In, a coarser mesh of k-points may change the gradient by up to a quarter, or by 0.04 × 10²¹ V/m² where it is small.", "Where the asymmetry is near 1, Vzz's sign and axis say little."]}, "run_times": {"this_property": ["r²SCAN single point with electric field gradients, 2 runs (10 atoms, 800 eV cutoff): 70 s (540 k-points) and 2.1 min (1,080 k-points) on 16 vCPUs (AMD EPYC).", "r²SCAN single point (10 atoms, 240 k-points): 16 s on 16 vCPUs (AMD EPYC).", "Together these used 56 vCPU-minutes."]}}